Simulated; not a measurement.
{"formula": "Na2CoAuH6", "space_group": "P-3m1", "property": "relaxed structure and formation energy", "method": {"name": "r²SCAN", "program": "dft", "known_error": "On compounds other than oxides and halides in our tests, it missed measured formation enthalpies by 0.06 eV per atom and volumes by 1.6% on average. Its competing phases and elements may have used any of our builds. Put on one zero, their energies agreed within 0.13 meV per atom in nine of ten, but about one magnetic run in fifty ended in another state."}, "notes": ["A learned potential took the relaxation's first steps, and DFT finished it. No distortion of lower symmetry was looked for, except any that an order of spins or orbitals brings, so the crystal may be unstable against one.", "The values with spin–orbit coupling rest on a further run, with no atom moved. All the others leave it out.", "The hull is built from a list of measured and predicted phases of these elements, in the same method. Most of those were relaxed by a learned potential and then loosely by DFT, which in a few left the potential's cell as it was.", "In our tests the cohesive energies of 22 transition metals missed by 0.4 eV per atom on average, and a compound carries its elements' errors in proportion.", "The formation energy leaves out zero-point energy, which matters with so much hydrogen.", "Our list of phases has no other structure of this formula, so none was compared.", "The gap in r²SCAN is typically 20 to 30% too narrow, by our tests.", "With spin–orbit coupling a gap in r²SCAN is usually too narrow, so it needn't be nearer the real one than the gap without.", "r²SCAN puts the magnetic metals Cr, Fe and Co too low in energy beside many of their compounds, so this crystal's energy above the hull may be too high."], "structure": {"cell": {"a": 5.005, "c": 5.055}, "sites": [["Na", "2d", "1/3", "2/3", 0.187], ["Co", "1a", 0, 0, 0], ["Au", "1b", 0, 0, 0.5], ["H", "6i", 0.1482, 0.8518, 0.833]], "relaxed_in": "r²SCAN", "before_relaxation": {"source": "a calculated one from the Alexandria database", "space_group": "P-3m1", "cell": {"a": 4.997, "c": 5.073}, "sites": [["Na", "2d", "1/3", "2/3", 0.1893], ["Co", "1a", 0, 0, 0], ["Au", "1b", 0, 0, 0.5], ["H", "6i", 0.1495, 0.8505, 0.8303]]}}, "values": {"formation_energy_eV_per_atom": -0.162, "energy_above_hull_meV_per_atom": 51, "cohesive_energy_eV_per_atom": 2.59, "band_gap_eV": 1.34, "gap_is_direct": false, "least_direct_gap_eV": 1.6, "density_g_per_cm3": 4.66, "volume_Å3_per_atom": 10.97, "magnetic_order": "none", "formation_energy_with_spin_orbit_eV_per_atom": -0.159, "band_gap_with_spin_orbit_eV": 1.13, "least_direct_gap_with_spin_orbit_eV": 1.49, "dimensions_of_bonding": 3, "is_polar": false, "nearest_neighbours_Å": {"Co–H": 1.54, "Au–H": 2.12, "Na–H": 2.4}, "neighbours": {"Na": "9 H (3 at 2.40 and 6 at 2.51 Å)", "Co": "6 H at 1.54 Å and 2 Au at 2.53 Å (Au–Co–Au 180°) [CoH₆ octahedron]", "Au": "6 H at 2.12 Å and 2 Co at 2.53 Å (Co–Au–Co 180°)", "H": "1 Co at 1.54 Å, 1 Au at 2.12 Å and 3 Na (1 at 2.40 and 2 at 2.51 Å)"}, "shortest_distances_of_other_pairs_Å": {"Na–Co": 3.04, "Na–Au": 3.29, "Na–Na": 3.45}, "lowest_mixture_of_other_formulas": [{"formula": "Na3CoH6", "space_group": "Pnma", "share_of_atoms": 0.5, "formation_energy_eV_per_atom": -0.31, "structure_is_from": "OQMD"}, {"formula": "H2", "share_of_atoms": 0.3}, {"formula": "NaAu2", "space_group": "Fd-3m", "share_of_atoms": 0.15, "formation_energy_eV_per_atom": -0.386, "structure_is_from": "the Materials Project"}, {"formula": "Co", "share_of_atoms": 0.05}], "energy_above_that_mixture_meV_per_atom": 51}, "notes_on_the_results": {"notes": ["Through its 9 H, Na shares faces with 3 Na and 3 Co, edges with 3 Au, and corners with 6 Na and 3 Au. Through its 6 H, Co shares faces with 6 Na and 2 Au. Through its 6 H, Au shares faces with 2 Co, edges with 6 Na, and corners with 6 Na.", "The formation energy is relative to bcc Na, ferromagnetic fcc Co (lower in r²SCAN than its usual form), fcc Au and H₂ molecules.", "No moments survive from a start with parallel spins.", "The band gap is indirect, from A to L. The least direct gap lies at L."]}, "run_times": {"relaxation_and_ground_state": ["The learned potential PET-OMat, first guess at the structure, which DFT may not use (10 atoms): 7 s on 4 vCPUs (Intel Xeon).", "r²SCAN single point, 3 runs (10 atoms): from 5 s (4×4×4 k-mesh) to 9 s (486 k-points) on 4 vCPUs (Intel Xeon), summing to 22 s.", "r²SCAN relaxation (10 atoms, 5×5×5 k-mesh, 7 steps): 11 s on 4 vCPUs (Intel Xeon).", "r²SCAN single point with band energies, 2 runs (10 atoms, 5×5×5 k-mesh): 6 s (bands at 11 k-points) and 8 s (bands at 76 k-points) on 4 vCPUs (Intel Xeon).", "r²SCAN+SOC single point with band energies (10 atoms, 4×4×4 k-mesh, bands at 10 k-points): 10 s on 4 vCPUs (Intel Xeon).", "r²SCAN+SOC single point with band energies (10 atoms, 4×4×4 k-mesh, with a search for the band edges over many further k-points): 9 s on 16 vCPUs (Intel Xeon).", "Together these used 6.7 vCPU-minutes."]}}